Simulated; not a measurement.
{"formula": "CsRbCa2Sb2", "space_group": "P4mm", "property": "band gap", "method": {"name": "HSE06, without phonons or spin–orbit coupling, but for the values that name the coupling", "program": "dft", "known_error": "In our tests on 150 semiconductors to which it gave 1 to 4 eV, HSE06 missed the measured gap by 0.3 eV on average, and was up to about 1 eV too narrow in ionic ones."}, "notes": ["HSE06's band edges were sought on its k-mesh, at points where the ground state's bands lie at or near their edges, and where its own levels pointed to a narrower gap. So a place that symmetry doesn't fix is usually taken from those bands, and is only rough.", "The change that spin–orbit coupling makes to the gap is from HSE06 made self-consistent with it.", "In our tests on 16 gaps under 4 eV, HSE06 with the coupling was 0.2 eV narrower than measured on average, and it can be 1 eV narrower in an ionic crystal.", "Coordinates of k are in the reciprocal axes of the conventional cell."], "values": {"band_gap_eV": 2.24, "gap_type": "indirect", "valence_top_at": "near k = (0.23, 0.23, 0.05)", "conduction_bottom_at": "Γ", "least_direct_gap_eV": 2.34, "least_direct_gap_at": "M", "band_gap_with_spin_orbit_eV": 2.15, "least_direct_gap_with_spin_orbit_eV": 2.24}, "structure": {"cell": {"a": 5.386, "c": 8.591}, "sites": [["Cs", "1a", 0, 0, 0], ["Rb", "1b", 0.5, 0.5, 0.2697], ["Ca", "2c", 0.5, 0, 0.6333], ["Sb", "1a", 0, 0, 0.4424], ["Sb", "1b", 0.5, 0.5, 0.8256]], "relaxed_in": "r²SCAN+rVV10", "starting_structure": "a calculated one from the Open Quantum Materials Database"}, "ground_state": {"method": "r²SCAN+rVV10", "program": "dft", "energy_above_hull_meV_per_atom": 4, "band_gap_eV": 2.0, "band_gap_with_spin_orbit_eV": 1.92, "magnetic_order": "none"}, "run_times": {"this_property": ["HSE06 single point with band energies, 2 runs (6 atoms): 9 s (18 k-points, bands at 2 k-points) and 30 s (75 k-points, bands at 6 k-points) on 16 vCPUs (Intel Xeon).", "HSE06+SOC single point with band energies (6 atoms, 18 k-points, bands at 2 k-points): 86 s on 16 vCPUs (Intel Xeon).", "Together these used 33 vCPU-minutes."]}}